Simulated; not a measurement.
{"formula": "MnCu4Sn", "space_group": "F-43m", "property": "altermagnetism and spin splitting", "method": {"name": "r²SCAN", "program": "dft", "known_error": "Its classing of a given order agreed with a second analysis for all 137 antiferromagnets in our tests, so it is as sure as the calculated order and structure."}, "notes": ["In the calculated order, spins are opposed in half of the Mn–Mn pairs at 4.90 Å and in all at 6.92 Å. The real crystal's pattern can be another.", "The values leave out spin–orbit coupling.", "The remaining notes are on the crystal's structure and ground state.", "r²SCAN can give a metal moments that are too large, or that the real one lacks, and can choose the wrong order."], "caution": "The crystal's structure or ground state is in some doubt; see the notes after the results.", "values": {"is_altermagnet": false, "largest_spin_moment_within_a_sphere_μB": 4.25}, "measured": ["Measured: ordered moment 4.7 μB (for Mn, at 22 K, by neutron diffraction)."], "structure": {"cell": {"a": 6.924}, "sites": [["Mn", "4a", 0, 0, 0], ["Cu", "16e", 0.6256, 0.6256, 0.6256], ["Sn", "4c", 0.25, 0.25, 0.25]], "relaxed_in": "r²SCAN", "starting_structure": "a calculated one from the Materials Project"}, "ground_state": {"method": "r²SCAN", "program": "dft", "energy_above_hull_meV_per_atom": 5, "magnetic_order": "antiferromagnetic"}, "notes_on_the_results": {"notes": ["It isn't an altermagnet, since a translation takes one spin's atoms to the other's, which makes the two spins' bands the same at every k-point. None of the orders that were searched is one.", "The remaining notes are on the crystal's structure and ground state.", "In its magnetic order, a distortion strains the crystal by up to 0.3%, which is averaged out in the structure that is given."]}}